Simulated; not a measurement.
{"formula": "Mg2MnO4", "space_group": "P4_122", "property": "electric field gradients and quadrupole couplings", "method": {"name": "r²SCAN+U (U = 1.7 eV on Mn)", "program": "dft", "known_error": "In our tests on 74 crystals, none a known magnet or with a U, 83 quadrupole couplings lay typically 10% from the measured ones, but small ones can be far off, and in four salts with nearly degenerate d orbitals Fe's Mössbauer splittings were mostly 1.6 to 3 times too large."}, "notes": ["The gradients are for atoms at rest. Vzz is the tensor's principal value of largest size. A coupling is the size of eQVzz/h, for the isotope's tabulated quadrupole moment Q (Stone, IAEA, INDC(NDS)-0833, 2021). A site's number counts its element's sites in the structure's order.", "The gradients are those of the magnetic state, whose order, uneven filling of the orbitals or slight distortion can give a site a gradient or an asymmetry that the structure's symmetry forbids. Where it makes a site's atoms differ, the largest is given. An NQR line leaves out the hyperfine field of that order, which would split it.", "The remaining notes are on the crystal's structure and ground state.", "In our tests on oxides, the gap in r²SCAN with a U missed measured ones by 0.5 eV on average, and was about as often too wide as too narrow.", "r²SCAN+U can choose the wrong magnetic order, or give one to a crystal that really has none."], "caution": "Some of these results are doubtful; see the notes after them.", "values": {"sites": {"Mg1": {"Vzz_1e21_V_per_m2": -0.81, "asymmetry": 0.58, "isotope": "25Mg", "quadrupole_coupling_size_MHz": 3.9, "highest_NQR_line_MHz": 1.11}, "Mg2": {"Vzz_1e21_V_per_m2": -0.71, "asymmetry": 0.83, "isotope": "25Mg", "quadrupole_coupling_size_MHz": 3.4, "highest_NQR_line_MHz": 0.925}, "Mn": {"Vzz_1e21_V_per_m2": 1.06, "asymmetry": 0.45, "Vzz_axis": "at 76° to its shortest bond (to O)", "isotope": "55Mn", "quadrupole_coupling_size_MHz": 8.43, "highest_NQR_line_MHz": 2.44}, "O1": {"Vzz_1e21_V_per_m2": 7.49, "asymmetry": 0.11, "isotope": "17O", "quadrupole_coupling_size_MHz": 4.64, "highest_NQR_line_MHz": 1.39}, "O2": {"Vzz_1e21_V_per_m2": -6.32, "asymmetry": 0.49, "isotope": "17O", "quadrupole_coupling_size_MHz": 3.91, "highest_NQR_line_MHz": 1.12}}}, "structure": {"cell": {"a": 5.904, "c": 8.231}, "sites": [["Mg", "4a", 0, 0.2527, 0], ["Mg", "4c", 0.2496, 0.2496, 0.375], ["Mn", "4b", 0.5, 0.2506, 0], ["O", "8d", 0.0334, 0.2684, 0.7495], ["O", "8d", 0.2657, 0.4827, 0.9817]], "relaxed_in": "r²SCAN+U (U = 1.7 eV on Mn)", "starting_structure": "a guess, made by putting other elements into another crystal's structure, and relaxing or resizing it with learned potentials"}, "ground_state": {"method": "r²SCAN+U", "program": "dft", "energy_above_hull_meV_per_atom": 0, "magnetic_order": "ferromagnetic", "kind_of_order_is_decided_in_this_method": false}, "notes_on_the_results": {"notes": ["By Löwdin's projections, Mn's d orbitals hold 4.96 electrons, and dxy + dx²−y² − (dxz + dyz)/2 − dz² is +0.01, with z along the axis of Vzz. These counts move charge from anions to cations, so they compare only between sites with like neighbours, and to about 0.03 electron. A positive imbalance makes Vzz more positive, but uneven p orbitals, which aren't counted, often outweigh it.", "Where the asymmetry is near 1, Vzz's sign and axis say little.", "The remaining notes are on the crystal's structure and ground state.", "The magnetic order is undecided, since the lowest states are too close to rank with confidence.", "The gap depends on the order: in r²SCAN+U and on the same k-points, another state, with opposed spins and no net moment, has a gap that is 0.23 eV wider."]}, "run_times": {"this_property": ["r²SCAN+U single point with electric field gradients (28 atoms, 192 k-points, spin-polarised): 42 s on 16 vCPUs (AMD EPYC).", "r²SCAN+U single point (28 atoms, 192 k-points, spin-polarised): 49 s on 16 vCPUs (AMD EPYC).", "Together these used 24 vCPU-minutes."]}}